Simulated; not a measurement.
{"formula": "Ba2ZnGa4Al3", "space_group": "P-4m2", "property": "relaxed structure and formation energy", "method": {"name": "r²SCAN", "program": "dft", "known_error": "On alloys and other crystals with few anions or none in our tests, it missed measured formation enthalpies by 0.05 eV per atom and volumes by 1.5% on average. Its competing phases and elements may have used any of our builds. Put on one zero, their energies agreed within 0.13 meV per atom in nine of ten, but about one magnetic run in fifty ended in another state."}, "notes": ["A learned potential took the relaxation's first steps, and DFT finished it. No distortion of lower symmetry was looked for, except any that an order of spins or orbitals brings, so the crystal may be unstable against one.", "The hull is built from a list of measured and predicted phases of these elements, in the same method. Most of those were relaxed by a learned potential and then loosely by DFT, which in a few left the potential's cell as it was.", "The states at the Fermi level are averaged over about 0.1 eV.", "A label such as Ga1 counts that element's sites, in the structure's order.", "The formation energy is relative to bcc Ba, hcp Zn, α-Ga and fcc Al.", "Our list of phases has no other structure of this formula, so none was compared."], "values": {"formation_energy_eV_per_atom": -0.413, "energy_above_hull_meV_per_atom": 18, "cohesive_energy_eV_per_atom": 3.18, "band_gap_eV": 0.0, "states_at_fermi_level_per_eV_per_atom": 0.33, "unenhanced_sommerfeld_coefficient_mJ_per_K2_per_mol_of_atoms": 0.78, "density_g_per_cm3": 5.16, "volume_Å3_per_atom": 22.5, "magnetic_order": "none", "dimensions_of_bonding": 3, "is_polar": false, "nearest_neighbours_Å": {"Ga–Al": 2.66, "Zn–Ga": 2.67, "Ba–Ga": 3.47}, "neighbours": {"Ba": "8 Ga (4 at 3.47 and 4 at 3.56 Å), 6 Al (4 at 3.47 and 2 at 3.55 Å) and 2 Zn at 3.55 Å", "Zn": "4 Ga at 2.67 Å, 4 Al at 3.21 Å and 4 Ba at 3.55 Å [distorted cuboctahedron]", "Ga1 and Ga2": "4 Al at 2.67 Å, 4 Ga at 3.21 Å and 4 Ba at 3.56 Å [distorted cuboctahedron]", "Ga3": "3 Al (1 at 2.66 and 2 at 2.67 Å), 2 Zn at 2.67 Å and 4 Ba at 3.47 Å", "Al1": "4 Ga at 2.67 Å, 4 Zn at 3.21 Å and 4 Ba at 3.55 Å [distorted cuboctahedron]", "Al2": "5 Ga (1 at 2.66 and 4 at 2.67 Å) and 4 Ba at 3.47 Å"}, "lowest_mixture_of_other_formulas": [{"formula": "BaGa2Al2", "space_group": "I4/mmm", "share_of_atoms": 0.75, "formation_energy_eV_per_atom": -0.438, "structure_is_from": "the Materials Project"}, {"formula": "BaZn13", "space_group": "Fm-3c", "share_of_atoms": 0.108, "formation_energy_eV_per_atom": -0.216, "structure_is_from": "the Materials Project"}, {"formula": "BaGa2", "space_group": "P6/mmm", "share_of_atoms": 0.104, "formation_energy_eV_per_atom": -0.577, "structure_is_from": "the Materials Project"}, {"formula": "BaGa4", "space_group": "I4/mmm", "share_of_atoms": 0.038, "formation_energy_eV_per_atom": -0.509, "structure_is_from": "the Materials Project"}], "energy_above_that_mixture_meV_per_atom": 18}, "structure": {"cell": {"a": 4.533, "c": 10.953}, "sites": [["Ba", "2g", 0, 0.5, 0.2493], ["Zn", "1a", 0, 0, 0], ["Ga", "1c", 0.5, 0.5, 0.5], ["Ga", "1d", 0, 0, 0.5], ["Ga", "2g", 0, 0.5, 0.8715], ["Al", "1b", 0.5, 0.5, 0], ["Al", "2g", 0, 0.5, 0.6287]], "relaxed_in": "r²SCAN", "before_relaxation": {"source": "a calculated one from the Alexandria database", "space_group": "P-4m2", "cell": {"a": 4.592, "c": 10.91}, "sites": [["Ba", "2g", 0, 0.5, 0.2499], ["Zn", "1a", 0, 0, 0], ["Ga", "1c", 0.5, 0.5, 0.5], ["Ga", "1d", 0, 0, 0.5], ["Ga", "2g", 0, 0.5, 0.8717], ["Al", "1b", 0.5, 0.5, 0], ["Al", "2g", 0, 0.5, 0.6289]]}}, "notes_on_the_results": {"notes": ["No moments survive from a start with parallel spins."]}, "run_times": {"relaxation_and_ground_state": ["The learned potential PET-MAD, first guess at the structure, which DFT may not use (10 atoms): 9 s on 4 vCPUs (Intel Xeon).", "r²SCAN single point, 4 runs (10 atoms): from 13 s (75 k-points, spin-polarised) to 20 s (384 k-points) on 4 vCPUs (AMD EPYC), summing to 63 s.", "r²SCAN relaxation, 2 runs (10 atoms, 5 steps): 10 s (192 k-points) and 15 s (384 k-points) on 16 vCPUs (AMD EPYC).", "r²SCAN single point with band energies (10 atoms, 196 k-points, bands at 121 k-points): 9 s on 16 vCPUs (AMD EPYC).", "Together these used 14 vCPU-minutes."]}}